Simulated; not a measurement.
{"formula": "LaAlO3", "space_group": "C2/c", "property": "Bader charges", "method": {"name": "r²SCAN, with Bader's analysis of the density", "program": "our DFT code", "known_error": "In our tests on over 100 crystals, our DFT code's and VASP's mean charges of an element differed by 0.01 e in the median, and by about 0.3 e at most, in perchlorates, where our DFT code's match a calculation with all the electrons."}, "notes": ["Sites are numbered by element in the order of the structure's list, and are given only where an element's atoms differ by 0.05 e or more.", "A Bader charge is not an oxidation state: in a salt it's usually smaller, and in an alloy it also counts how the atoms share the space.", "Our own script averages the atoms' charges, and gives any maximum of the density on a bond between two like atoms of a non-metal or metalloid to those atoms.", "The remaining notes are on the crystal's structure and ground state.", "The gap in r²SCAN is typically 20 to 30% too narrow, by our tests."], "values": {"mean_charges_e": {"La": 2.18, "Al": 2.55, "O": -1.58}, "charges_of_unlike_sites_e": {"La1": 2.15, "La2": 2.2, "O1": -1.55, "O2": -1.52, "O3": -1.67}, "mean_basin_volumes_Å3": {"La": 18.6, "Al": 3.6, "O": 16.7}}, "structure": {"cell": {"a": 10.322, "b": 9.923, "c": 5.814, "beta": 104.21}, "sites": [["La", "4e", 0, 0.0984, 0.25], ["La", "4e", 0, 0.6756, 0.25], ["Al", "8f", 0.2078, 0.4101, 0.2604], ["O", "8f", 0.1184, 0.1124, 0.6588], ["O", "8f", 0.1232, 0.266, 0.1358], ["O", "8f", 0.1551, 0.4726, 0.5145]], "relaxed_in": "r²SCAN", "starting_structure": "a calculated one from the Alexandria database"}, "ground_state": {"method": "r²SCAN", "program": "our DFT code", "energy_above_hull_meV_per_atom": 139, "magnetic_order": "none"}, "notes_on_the_results": {"notes": ["The remaining notes are on the crystal's structure and ground state.", "The crystal lies 139 meV per atom above another structure of this formula, a measured one (COD 1521190) in space group R-3c."]}, "run_times": {"this_property": ["Our DFT code, r²SCAN single point with Bader charges (20 atoms, 144 k-points): 12 s on 16 vCPUs (AMD EPYC)."]}}